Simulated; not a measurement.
{"film": "amorphous InGaZnO₄ of low density (5.53 g/cm³)", "defect": "an oxygen vacancy", "method": "Plane-wave PAW DFT in VASP 6.6.1, with the potentials In_d, Ga_d_GW, Zn, O and H, at 450 eV, in a periodic amorphous cell of about 72 metal atoms, made self-consistent at the one k-point (¼, ¼, ¼). Each run begins with a rough one in PBEsol, which in a charged cell gives a BRMIX warning, as it starts from neutral atoms. Every run is a single point at a structure that r²SCAN relaxed in our DFT code, in a cell that a learned potential had quenched. A defect's structure is a minimum from a search about one site. It needn't be the lowest there, nor its charge the stable one. The cell has one defect for about 100 O, and a uniform background cancels any charge. Its O are matched to the perfect film's by the least movement, which also names any vacant site, and a distance from the defect is from the nearest of that site and its H. r²SCAN and LAK are meta-GGAs, and HSE06 is a screened hybrid. A shift is a core electron's binding energy, as XPS sees it, less its element's mean in the perfect cell. An initial-state shift has no hole, and is that of the depth of r²SCAN's 1s level, for the metals too. A shift with the hole comes from the cost in total energy of taking an electron from one atom's O 1s, In 3d, Ga 2p or Zn 2p shell and out of the cell, while the valence electrons relax, without spin, and the atoms and the other core electrons are held. That cost less the 1s level's depth is set against its mean over eight O, or two atoms of that metal, drawn at random from the perfect cell, and the difference is added to the initial-state shift. A defect's cell is aligned with the perfect one on the levels of the half of the atoms that lie furthest from the defect. The atoms described are any hydroxyl's O, the nearest metal to any H on metal and, where electrons are trapped, the nearby metal or pair of metals whose spheres gain most s electrons in r²SCAN. Beside an H, those must also match the metals that hold the electrons in our DFT code. If that leaves no O or no metal, the most changed one is added, which is that within 4 Å whose 1s level the defect moves most, up or down. In, Ga and Zn count as bonded to O within 2.65, 2.35 and 2.5 Å, and to H within 2.45, 2.2 and 2.25, and H to O within 1.3.", "film's_making": "The film is modelled by 8 cubic, periodic and stoichiometric cells of 168 atoms, with no surface and no hydrogen of their own. A learned potential cooled each from a melt, at 10 K/ps from 1,900 to 700 K, in a swollen box that it then released, which left it less dense, with wider voids. r²SCAN relaxed the cells to zero pressure, though a cube keeps a shear stress of about 1 GPa, and aged them: it put a vacancy (neutral, and +2) or a proton at each O, or a hydride beside each metal atom, relaxed, undid that and relaxed again, and kept any form that was over 0.04 eV lower with no O–O or metal–metal bond. A wider search can still find lower ones. A sputtered or ALD film isn't made so, and its structure may differ.", "known_errors": "An initial-state shift can have the wrong sign beside a defect: in our first 450 or so defects, r²SCAN's hole added 0.4 to 1.0 eV at a hydroxyl, and took 0.3 to 1.0 eV from a metal with trapped electrons, 0.2 ± 0.1 from a hydride's metal and 0.1 ± 0.2 from an O beside a vacancy. Beside a charged defect that was alone, with no free carriers, the shifts would be roughly 0.2 eV higher for each positive charge and lower for each negative one, which can be 100% of them, and that isn't added. The few drawn atoms leave the zero of the shifts with a hole unsure by about 0.04 eV, or 8% of a shift of 0.5 eV. In five defects' cells, a cutoff of 600 eV or four k-points moved r²SCAN's shifts by at most 0.01 eV, or 2% of their mean size. Between gases, such shifts were within about 5% of those of PySCF with all electrons, though each metal had only two or three gases. No larger cell was tried, and no second code has repeated a film.", "lab_check": "Against hydroxyls' measured O 1s shifts in eight crystalline hydroxides and oxyhydroxides, r²SCAN's were 14% (0.16 eV) off on average, mostly too small, which passes our bar of 25%. LAK's and HSE06's were 12% off. In amorphous InGaZnO₄, ZnGa₂O₄ and ZnAl₂O₄, seven separations of O 1s from a metal's line, less the same in that metal's own oxide, were 92% (0.23 eV) off in r²SCAN, which misses that bar, though the sources themselves scatter by 0.1 to 0.3 eV. The shifts of metal–metal bonds in GaSe and InSe had the right sign and were 33% too small, but are too few for a test. No shift at a vacancy or a hydride was checked.", "series": "XPS shifts: oxygen vacancies in amorphous InGaZnO₄ of low density (5.53 g/cm³)", "cell": {"name": "cell 6, site 156", "atoms_with_no_defect": "In24 Ga24 Zn24 O96", "side_Å": 13.27, "film's_density_g/cm³": 5.53}, "charge": "+2", "metals_about_the_vacant_site_in_the_perfect_film": "In3Zn", "atoms_within_4_Å_of_the_defect_or_described_below,_by_their_numbers_in_this_cell,_xyz_in_Å": "the vacant site: 0.00 0.00 0.00; O 131: -1.02 1.14 -0.73; In 23: 1.00 1.67 -1.09; In 22: -0.61 -1.63 1.67; O 133: -0.49 -2.54 -0.16; O 101: 1.48 2.09 0.85; In 5: -2.48 1.05 0.77; O 107: -2.59 -0.95 1.28; O 117: 0.38 -0.51 3.02; O 94: 1.87 -2.27 1.08; In 19: 1.68 1.08 2.62; O 113: 2.96 0.87 -1.54; Zn 61: 2.67 -2.19 -0.63; Zn 58: -1.67 2.20 -2.19; Ga 47: -1.96 -2.66 -1.24; O 85: 0.24 2.35 -2.95; O 137: 3.32 0.09 1.82; O 162: -3.04 -1.33 -1.97; O 142: -2.13 2.63 1.91; O 73: 2.03 -2.15 -2.53; O 95: -0.67 -0.93 -3.78", "about_this_form": ["The film doesn't go back once this defect is undone, so its changes include a lasting rearrangement."], "atoms": [{"line": "O 1s of atom 142", "is": "the most changed O within 4 Å", "neighbours_(and_how_many_O_each_metal_has)": "Ga at 1.78 Å (4 O), In at 1.98 Å (4 O)", "from_the_defect_Å": 3.89, "in_the_perfect_film": "Ga at 1.86 Å (4 O), In at 2.10 Å (4 O), In at 2.14 Å (5 O)", "moved_from_there_Å": 0.88, "initial-state_shift_in_r²SCAN_eV": -0.67, "of_which_the_change_from_the_perfect_film_eV": -0.65, "shift_with_the_hole_eV": {"r²SCAN": -0.76, "LAK": -0.72, "HSE06": -0.75}}, {"line": "In 3d of atom 22", "is": "the most changed metal within 4 Å", "neighbours": "O at 2.02, 2.05, 2.13, 2.14 and 2.62 Å; nearest metal Zn at 3.08 Å", "from_the_defect_Å": 2.41, "in_the_perfect_film": "O at 2.06, 2.07, 2.16, 2.17, 2.30 and 2.40 Å; nearest metal Zn at 2.86 Å", "moved_from_there_Å": 0.09, "initial-state_shift_in_r²SCAN_eV": 0.18, "of_which_the_change_from_the_perfect_film_eV": 0.55, "shift_with_the_hole_eV": {"r²SCAN": 0.16, "LAK": 0.15, "HSE06": 0.2}}], "other_atoms_within_4_Å": {"columns": "the atom (and its neighbours), its distance from the defect in Å, its initial-state shift in r²SCAN, and the change in that from the perfect film, in eV", "rows": ["O 131 (In2Zn) 1.69 -0.07 0.15", "In 23 (5 O, was 6 O) 2.23 0.38 0.25", "O 133 (InGaZn, was InGaZn2) 2.59 -0.05 0.03", "O 101 (In3, was In3Zn) 2.70 -0.27 -0.52", "In 5 (4 O, was 5 O) 2.80 0.04 -0.04", "O 107 (In2Zn) 3.04 0.18 0.65", "O 117 (In2Zn) 3.09 -0.02 0.17", "O 94 (InGaZn2) 3.13 -0.14 -0.14", "In 19 (4 O) 3.29 -0.08 -0.05", "O 113 (In2Zn2) 3.44 0.60 0.23", "Zn 61 (4 O) 3.51 0.62 0.09", "Zn 58 (4 O) 3.52 0.04 0.09", "Ga 47 (4 O) 3.53 0.23 -0.01", "O 85 (In3Zn) 3.78 0.31 0.07", "O 137 (InGaZn, was Ga2Zn) 3.78 -0.17 0.11", "O 162 (InGa2) 3.86 1.07 0.32", "O 73 (InGaZn2) 3.89 0.40 -0.17", "O 95 (In2Ga) 3.95 0.29 0.02"]}, "initial-state_shifts_in_r²SCAN_of_the_cell's_95_O": {"mean_change_from_the_perfect_film_of_the_13_within_4_Å_eV": 0.02, "greatest_eV": {"here": 1.07, "at_the_same_sites_in_the_perfect_film": 0.86}, "number_over_+0.8_eV": {"here": 3, "at_the_same_sites_in_the_perfect_film": 1}}, "rough_addition_to_the_shifts_beside_the_defect_if_it_were_alone,_with_no_background_or_free_carriers,_as_a_point_charge_in_the_film's_calculated_static_permittivity_eV": 0.46, "mean_seconds_for_one_hole_on_16_vCPUs,_with_the_last_two_starting_from_r²SCAN's_orbitals": {"the start in PBEsol": 295, "r²SCAN": 488, "LAK": 542, "HSE06": 2756}, "run_times": ["r²SCAN ground state, with core levels and field gradients, in VASP, 2 runs (167 to 168 atoms): 847 to 947 s each on 16 vCPUs (AMD EPYC, Intel Xeon).", "single points with a core hole in r²SCAN, then LAK, then HSE06, in VASP, 2 runs (167 atoms): 3,668 to 4,498 s each on 16 vCPUs (AMD EPYC, Intel Xeon).", "LAK ground state, with core levels and field gradients, in VASP (167 atoms): 936 s on 16 vCPUs (AMD EPYC).", "HSE06 ground state, with core levels and field gradients, in VASP (167 atoms): 2,782 s on 16 vCPUs (AMD EPYC)."]}